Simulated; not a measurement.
{"formula": "ZnIn2SeS3", "space_group": "P2/m", "property": "orbital make-up of the electronic states", "method": {"name": "r²SCAN+rVV10, with Löwdin's projections of the states", "program": "our DFT code", "known_error": "In our tests on 61 crystals, our DFT code and VASP agreed within 0.05 eV on a centre and 1 point on a share nine times in ten, but another choice of orbitals often changes a share by 10 to 60% of itself, and typically moves a centre by 0.1 eV, or by 0.3 for an early metal's d and 0.7 for a metal's p."}, "notes": ["Our DFT code projects the states on free atoms' orbitals, made orthogonal by Löwdin's method, and our own script averages over energy, so counts and shares are approximate.", "A shell's centre is the mean energy of the middle 80% of its filled states, over all its element's atoms, and its marks are the means around their 10% and 90% points. Its count includes its share of the bonds, so a formally empty shell has one too.", "In our tests against measurement (in arXiv:1505.05245 and arXiv:2007.11150), r²SCAN put the d states of Zn and Cd 1.6 to 3.2 eV too high.", "Energies are from the valence-band top, and states are counted down to −17 eV. A shell may have gaps between its marks, so its centre is a mean and needn't be a level. Weight in a distant band can pull a mark far out, and the centre too.", "The shares of the highest filled and the lowest empty state are means over any states that are degenerate with them. Those within 0.3 eV can differ, since a flatter band nearby can outweigh that state.", "The rest of the states lies in shells that aren't named, such as most elements' outer s, or in no orbital, as between the atoms. Most metals' empty p shells aren't projected on, so their neighbours' counts and shares take in part of that weight.", "These states are calculated without spin–orbit coupling, which would split In 5p and Se 4p.", "The remaining notes are on the crystal's structure and ground state.", "The gap in r²SCAN+rVV10 is typically 20 to 30% too narrow, by our tests."], "structure": {"cell": {"a": 6.767, "b": 3.913, "c": 12.746, "beta": 99.95}, "sites": [["Zn", "2m", 0.235, 0, 0.7049], ["In", "1a", 0, 0, 0], ["In", "1e", 0.5, 0.5, 0], ["In", "2n", 0.2733, 0.5, 0.3124], ["Se", "2n", 0.3521, 0.5, 0.6216], ["S", "2m", 0.1041, 0, 0.3719], ["S", "2m", 0.2969, 0, 0.8918], ["S", "2n", 0.2013, 0.5, 0.1094]], "relaxed_in": "r²SCAN+rVV10", "starting_structure": "a calculated one, made by putting other elements into a structure from the Materials Project or the Crystallography Open Database and relaxing it with the learned potential PET-OMat"}, "values": {"filled_shells": {"Zn 3d": {"electrons_per_atom": 10.0, "centre_eV": -6.07, "lower_mark_eV": -6.3, "upper_mark_eV": -5.3}, "In 5s": {"electrons_per_atom": 0.9, "centre_eV": -6.26, "lower_mark_eV": -12.9, "upper_mark_eV": -3.5}, "In 5p": {"electrons_per_atom": 1.5, "centre_eV": null, "lower_mark_eV": null, "upper_mark_eV": -1.7}, "Se 4p": {"electrons_per_atom": 4.8, "centre_eV": -1.74, "lower_mark_eV": -4.8, "upper_mark_eV": -0.4}, "S 3p": {"electrons_per_atom": 4.7, "centre_eV": -2.59, "lower_mark_eV": -5.5, "upper_mark_eV": -0.9}}, "shares_within_0.3_eV_of_the_valence_band_top_percent": {"Se 4p": 63, "S 3p": 28, "Zn 3d": 4, "In 5p": 1, "the rest": 4}, "shares_within_0.3_eV_of_the_conduction_band_bottom_percent": {"In 5s": 43, "S 3p": 26, "In 5p": 6, "Se 4p": 5, "the rest": 20}, "shares_of_the_highest_filled_state_percent": {"Se 4p": 73, "S 3p": 19, "Zn 3d": 5, "the rest": 3}, "shares_of_the_lowest_empty_state_percent": {"In 5s": 47, "S 3p": 12, "Se 4p": 8, "the rest": 31}}, "ground_state": {"method": "r²SCAN+rVV10", "program": "our DFT code", "energy_above_hull_meV_per_atom": 13, "magnetic_order": "none"}, "notes_on_the_results": {"notes": ["Part of In 5p lies far down, among the s bands, which pull its lower mark down to −13.0 eV, and can pull its centre too, which comes out at −5.89 eV, so neither is given as a value."]}, "run_times": {"this_property": ["Our DFT code, r²SCAN+rVV10 single point with density of states (14 atoms, 84 k-points, 630-point k-mesh for the density of states): 41 s on 16 vCPUs (AMD EPYC)."]}}